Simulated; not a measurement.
{"material": "amorphous SiO₂/largely crystalline HfO₂ with an oxide layer of 75% Lu and 25% Ge", "family": "dipole layers between amorphous silica and largely crystalline hafnia", "design": {"dopant": "Ge", "codopant": "Lu", "share": 75}, "added_cations_1e14_per_cm2": {"Ge": 1.81, "Lu": 5.44}, "method": "Learned potentials made this structure. NEP89 quenched the two films, and PET-MAD relaxed them, and then, with every mass set to 25 u, melted the middle of the stack at 5000 K, held it at 3200 K for 4.5 ps, cooled it to 1400 K in 9 ps and then to 100 K, and relaxed it. r²SCAN at 500 eV (PAW, Γ point, dipole correction) then relaxed it for up to 12 steps, towards 0.12 eV/Å. Atoms tagged 0 stayed where the potentials put them, and those tagged 2 moved as one body. The undoped stacks' and crystalline oxides' values were calculated beforehand in the DFT code, with the same PAW files. A threshold shift is the vacuum step of a blank, which is the same stack with a layer of HfO₂, less this stack's.", "check_against_measurements": "This method missed its check: for six elements, differences between mean shifts were 0.32 V off, where 0.25 was allowed and predicting no change gives 0.44. That supports a large change's direction, and not its size. The other quantities are unchecked. No measured shift was compared for Ge. No measured shift was compared for Lu.", "limits": "There is no silicon channel, gate metal or fixed charge, and the layer was put at the interface by hand. The potentials have no explicit long-range electrostatics. PET-MAD's energies favour large dipoles more than r²SCAN's do, so it probably exaggerates differences between layers. The slab's free faces can set its gap. The melt's height is fixed by an assumed volume for each oxide, which the added thickness mostly repeats.", "note": "This is one small glass. Its step scatters from glass to glass by 0.6 to 1.2 V, depending on the layer, so only the mean of many is a prediction. A state's shares are as the DFT code divides it among the atoms, and another division would give other shares.", "zero_of_the_shifts": "The blank only adds HfO₂ to HfO₂, which should shift nothing, yet its vacuum step lies 0.26 ± 0.05 V from that of the stack with no layer, for an unknown cause. So the zero of these shifts is unsure by about that much, and those from the blank were mostly more negative than the measured ones. This layer's mean shift is negative from the blank and positive from the stack with no layer, so the calculation doesn't show which way it moves a threshold.", "threshold_shift_of_all_cells_V": {"mean": -0.256, "standard_error": 0.082, "cells": 127, "mean_from_the_stack_with_no_layer": 0.015}, "r2SCAN": {"vacuum_step_hafnia_less_silica_eV": -0.822, "slab_gap_eV": 3.79, "highest_filled_state_shares": {"Si": 0.03, "O": 0.92, "Hf": 0.02, "Lu": 0.04, "Ge": 0.0}, "lowest_empty_state_shares": {"Si": 0.12, "O": 0.54, "Hf": 0.28, "Lu": 0.04, "Ge": 0.02}, "threshold_shift_V": -0.651, "largest_force_left_eV_per_angstrom": 0.095, "dopants": {"Ge": {"effective_coordination_number": 4.42, "oxygen_bond_angstrom": 1.779, "share_of_its_oxygens_on_Si": 0.22, "share_of_its_oxygens_on_Hf": 0.56}, "Lu": {"effective_coordination_number": 5.04, "oxygen_bond_angstrom": 2.206, "share_of_its_oxygens_on_Si": 0.33, "share_of_its_oxygens_on_Hf": 0.58}}, "Si_O_Si_bridges": 43, "oxygens_on_one_Si": 10, "O_O_bonds": 0}, "structure_from_the_learned_potentials": {"cell_angstrom": [10.5, 10.5, 29.0], "elements": "Si Si O O O O O Si O O Si O O O Si O O O Si O O Si Si O O O O Si O O O O Si O Si O Si O Si O O O O O Si O Si Si Si O O Si Si O O O O O O Si O O O O O Si O Si Si O Si O O O O Hf O Hf Hf Hf O O O O O O Hf Hf Hf O O O Hf Hf Hf O O O O O Hf O O O O Hf Hf O O Hf O Hf O O O Hf Hf O O O Hf Hf O O Hf O Hf Hf O Hf O Hf O O O O O O O O O O O O O O Lu O O Ge Lu O Lu Ge O O Lu Lu O O O O Lu O O", "tags": "000111010100000011001001000110110001111011011111100000000101101100010110222122122112112112122112112122221111222212121212121111222122111111112222111111111111111111111", "positions_angstrom": [[7.484, 8.54, 6.215], [7.099, 0.85, 6.204], [1.597, 6.34, 5.873], [5.157, 0.127, 11.889], [7.731, 4.102, 12.268], [9.004, 7.379, 10.26], [4.735, 9.194, 8.882], [1.474, 8.061, 11.209], [6.748, 2.186, 5.337], [7.882, 9.382, 11.385], [2.865, 2.581, 6.34], [6.34, 3.605, 7.448], [8.898, 7.745, 6.262], [1.711, 3.65, 5.903], [1.023, 4.974, 6.514], [5.766, 0.5, 7.103], [9.271, 3.581, 14.846], [0.034, 2.924, 17.223], [5.43, 6.338, 5.979], [4.28, 2.982, 5.7], [1.056, 4.702, 15.711], [6.027, 9.98, 8.354], [9.657, 0.68, 8.034], [7.551, 1.076, 12.286], [5.428, 6.012, 7.594], [2.886, 7.628, 7.83], [1.308, 4.886, 8.116], [4.003, 4.085, 11.761], [1.017, 6.66, 10.529], [9.919, 5.189, 6.323], [6.586, 0.301, 9.66], [2.206, 7.556, 12.564], [6.574, 5.019, 8.231], [10.076, 2.051, 8.828], [5.82, 3.424, 5.907], [1.53, 3.073, 10.02], [6.71, 0.164, 11.278], [9.323, 7.915, 14.446], [1.951, 5.977, 13.127], [6.456, 7.503, 5.549], [3.317, 1.253, 10.421], [9.852, 4.719, 9.757], [7.07, 8.876, 7.763], [2.642, 4.832, 12.155], [6.799, 5.205, 11.513], [6.616, 4.962, 9.867], [0.179, 3.357, 15.616], [3.805, 1.09, 11.994], [9.222, 8.982, 10.465], [3.097, 2.569, 7.94], [2.08, 8.963, 5.744], [1.762, 10.338, 6.574], [2.645, 7.499, 6.225], [8.332, 1.097, 7.224], [2.472, 10.2, 8.018], [7.482, 9.965, 5.404], [10.321, 6.966, 8.273], [2.547, 8.78, 10.237], [4.007, 6.961, 5.536], [10.162, 6.344, 9.747], [2.614, 0.533, 12.996], [2.395, 1.121, 5.819], [9.401, 10.001, 9.185], [4.025, 3.748, 10.157], [0.201, 0.15, 6.904], [9.241, 6.435, 7.152], [7.943, 5.784, 7.843], [0.364, 3.619, 9.076], [3.154, 8.936, 8.752], [0.129, 9.028, 11.343], [3.02, 2.62, 9.565], [5.884, 4.93, 5.251], [5.578, 4.185, 21.732], [5.581, 7.686, 21.726], [8.106, 0.692, 21.927], [5.482, 7.546, 19.429], [8.103, 7.69, 21.924], [4.322, 0.685, 23.31], [5.28, 0.846, 19.584], [9.572, 4.188, 23.322], [2.852, 7.682, 21.917], [1.506, 9.32, 20.098], [6.416, 8.681, 14.234], [0.331, 0.698, 21.728], [6.912, 2.303, 20.126], [0.17, 6.041, 18.557], [4.323, 4.183, 23.315], [3.428, 4.295, 19.738], [8.694, 6.406, 18.683], [5.612, 2.437, 23.69], [8.859, 4.293, 19.22], [0.327, 4.186, 21.739], [9.572, 7.689, 23.311], [3.222, 9.371, 17.04], [6.748, 4.083, 19.329], [3.172, 2.431, 23.744], [3.603, 7.855, 18.806], [7.177, 6.194, 20.037], [0.363, 9.44, 23.673], [6.263, 3.504, 17.495], [1.74, 9.436, 22.206], [0.33, 7.684, 21.728], [2.856, 0.688, 21.919], [3.173, 9.433, 23.731], [6.593, 9.494, 20.038], [8.018, 9.872, 18.416], [1.591, 7.551, 19.207], [0.393, 5.739, 13.226], [8.422, 5.944, 23.743], [9.575, 0.689, 23.313], [5.582, 0.696, 21.73], [1.736, 2.436, 22.218], [6.394, 8.277, 17.827], [5.611, 9.436, 23.677], [4.849, 5.582, 16.215], [6.988, 5.938, 22.215], [0.342, 4.025, 18.827], [8.103, 4.189, 21.936], [6.989, 5.946, 14.818], [3.173, 5.938, 23.741], [6.137, 9.488, 15.996], [6.99, 9.44, 22.214], [1.534, 2.721, 19.972], [7.584, 5.632, 17.331], [5.532, 1.96, 16.232], [8.262, 9.684, 16.372], [4.32, 7.683, 23.305], [1.735, 5.933, 22.218], [8.424, 9.439, 23.742], [3.024, 4.626, 16.085], [0.362, 5.94, 23.689], [6.988, 2.439, 22.22], [3.786, 2.884, 15.903], [4.457, 2.652, 19.506], [9.281, 8.276, 18.397], [1.447, 8.28, 17.346], [2.422, 4.429, 18.035], [6.375, 0.672, 17.852], [6.304, 3.461, 15.03], [3.672, 0.054, 18.683], [8.424, 2.438, 23.749], [5.611, 5.937, 23.682], [0.364, 2.435, 23.692], [2.852, 4.184, 21.933], [3.021, 5.952, 14.391], [4.432, 8.228, 15.954], [5.116, 6.886, 14.365], [9.469, 0.558, 18.86], [1.138, 2.31, 14.772], [1.385, 0.654, 14.316], [8.813, 5.967, 13.621], [2.077, 5.823, 20.186], [10.286, 8.934, 16.002], [6.48, 4.878, 16.146], [4.491, 0.211, 16.09], [7.343, 6.576, 12.128], [0.832, 0.707, 19.587], [8.273, 9.64, 13.708], [6.796, 0.864, 15.011], [4.202, 2.611, 12.488], [4.98, 5.461, 19.308], [10.242, 10.498, 14.17], [7.721, 2.613, 13.757], [1.77, 10.146, 15.721], [5.234, 5.078, 12.136]]}, "structure_after_r2SCAN": {"cell_angstrom": [10.5, 10.5, 29.0], "elements": "Si Si O O O O O Si O O Si O O O Si O O O Si O O Si Si O O O O Si O O O O Si O Si O Si O Si O O O O O Si O Si Si Si O O Si Si O O O O O O Si O O O O O Si O Si Si O Si O O O O Hf O Hf Hf Hf O O O O O O Hf Hf Hf O O O Hf Hf Hf O O O O O Hf O O O O Hf Hf O O Hf O Hf O O O Hf Hf O O O Hf Hf O O Hf O Hf Hf O Hf O Hf O O O O O O O O O O O O O O Lu O O Ge Lu O Lu Ge O O Lu Lu O O O O Lu O O", "tags": "000111010100000011001001000110110001111011011111100000000101101100010110222122122112112112122112112122221111222212121212121111222122111111112222111111111111111111111", "positions_angstrom": [[7.484, 8.54, 6.215], [7.099, 0.85, 6.204], [1.597, 6.34, 5.873], [5.352, 0.228, 11.857], [7.999, 4.343, 12.108], [9.079, 7.33, 10.339], [4.735, 9.194, 8.882], [1.518, 8.115, 11.188], [6.748, 2.186, 5.337], [7.941, 9.411, 11.319], [2.865, 2.581, 6.34], [6.34, 3.605, 7.448], [8.898, 7.745, 6.262], [1.711, 3.65, 5.903], [1.023, 4.974, 6.514], [5.766, 0.5, 7.103], [9.534, 3.777, 14.687], [0.368, 3.072, 17.008], [5.43, 6.338, 5.979], [4.28, 2.982, 5.7], [1.371, 4.859, 15.474], [6.027, 9.98, 8.354], [9.657, 0.68, 8.034], [7.814, 1.252, 11.962], [5.428, 6.012, 7.594], [2.886, 7.628, 7.83], [1.308, 4.886, 8.116], [4.084, 4.087, 11.665], [1.115, 6.721, 10.456], [9.919, 5.189, 6.323], [6.648, 0.334, 9.581], [2.288, 7.64, 12.515], [6.574, 5.019, 8.231], [10.076, 2.051, 8.828], [5.82, 3.424, 5.907], [1.582, 3.029, 10.018], [6.864, 0.245, 11.182], [9.632, 8.024, 14.181], [2.143, 6.031, 12.995], [6.456, 7.503, 5.549], [3.447, 1.235, 10.35], [9.929, 4.712, 9.79], [7.07, 8.876, 7.763], [2.755, 4.921, 11.939], [6.847, 5.279, 11.455], [6.623, 4.988, 9.846], [0.462, 3.541, 15.418], [3.951, 1.104, 11.916], [9.266, 8.966, 10.433], [3.097, 2.569, 7.94], [2.08, 8.963, 5.744], [1.762, 10.338, 6.574], [2.645, 7.499, 6.225], [8.332, 1.097, 7.224], [2.472, 10.2, 8.018], [7.482, 9.965, 5.404], [10.321, 6.966, 8.273], [2.581, 8.851, 10.238], [4.007, 6.961, 5.536], [10.245, 6.33, 9.746], [2.8, 0.492, 12.902], [2.395, 1.121, 5.819], [9.427, 9.962, 9.14], [4.11, 3.742, 10.067], [0.201, 0.15, 6.904], [9.241, 6.435, 7.152], [7.943, 5.784, 7.843], [0.41, 3.597, 9.09], [3.154, 8.936, 8.752], [0.162, 9.063, 11.31], [3.079, 2.606, 9.546], [5.884, 4.93, 5.251], [5.92, 4.208, 21.337], [5.922, 7.709, 21.33], [8.447, 0.715, 21.531], [5.833, 7.543, 19.07], [8.444, 7.713, 21.528], [4.663, 0.708, 22.914], [5.641, 0.872, 19.213], [9.913, 4.211, 22.926], [3.193, 7.705, 21.521], [1.845, 9.339, 19.708], [6.742, 8.714, 13.969], [0.673, 0.721, 21.333], [7.282, 2.31, 19.719], [0.493, 6.124, 18.212], [4.665, 4.206, 22.92], [3.801, 4.293, 19.383], [9.02, 6.448, 18.336], [5.953, 2.46, 23.294], [9.23, 4.381, 18.954], [0.669, 4.208, 21.343], [9.913, 7.712, 22.915], [3.537, 9.396, 16.724], [7.11, 4.118, 18.939], [3.514, 2.454, 23.349], [3.955, 7.889, 18.483], [7.516, 6.236, 19.691], [0.705, 9.463, 23.277], [6.593, 3.435, 17.136], [2.082, 9.459, 21.81], [0.671, 7.707, 21.332], [3.197, 0.711, 21.524], [3.514, 9.456, 23.335], [6.968, 9.537, 19.656], [8.382, 9.943, 18.05], [1.95, 7.562, 18.85], [0.587, 5.757, 13.073], [8.764, 5.966, 23.348], [9.917, 0.712, 22.917], [5.924, 0.718, 21.335], [2.077, 2.458, 21.823], [6.765, 8.257, 17.486], [5.953, 9.459, 23.282], [5.164, 5.564, 15.892], [7.329, 5.961, 21.819], [0.715, 4.151, 18.633], [8.445, 4.212, 21.54], [7.373, 6.022, 14.684], [3.515, 5.961, 23.345], [6.411, 9.46, 15.727], [7.332, 9.463, 21.818], [1.95, 2.748, 19.638], [7.82, 5.535, 17.148], [5.844, 1.964, 15.842], [8.548, 9.738, 16.02], [4.662, 7.706, 22.909], [2.077, 5.956, 21.822], [8.766, 9.462, 23.346], [3.356, 4.632, 15.764], [0.704, 5.963, 23.294], [7.329, 2.462, 21.825], [4.092, 2.874, 15.572], [4.83, 2.673, 19.122], [9.602, 8.307, 17.948], [1.814, 8.235, 16.987], [2.797, 4.459, 17.706], [6.693, 0.657, 17.467], [6.595, 3.505, 14.653], [3.977, 0.116, 18.346], [8.765, 2.461, 23.353], [5.953, 5.96, 23.286], [0.705, 2.458, 23.296], [3.194, 4.207, 21.537], [3.329, 5.995, 14.133], [4.735, 8.228, 15.652], [5.53, 6.879, 13.969], [9.95, 0.514, 18.361], [1.382, 2.486, 14.524], [1.629, 0.802, 14.214], [9.043, 6.127, 13.377], [2.358, 5.786, 19.797], [10.589, 8.979, 15.79], [6.776, 4.849, 15.861], [4.804, 0.213, 15.731], [7.116, 6.719, 12.103], [1.32, 0.743, 19.103], [8.554, 9.816, 13.593], [7.164, 0.915, 14.65], [4.226, 2.637, 12.411], [5.34, 5.479, 18.932], [10.516, 10.641, 14.032], [8.117, 2.715, 13.491], [2.013, 10.342, 15.649], [5.353, 4.976, 12.126]]}, "run_times": ["melt and quench of 2 cells with the learned potential PET-MAD, 64 runs (165 atoms): 2,014 to 6,081 s each on 4 vCPUs (AMD EPYC, Intel Xeon).", "r²SCAN relaxation, 128 runs (165 atoms): 111 to 1,196 s each on 16 vCPUs (AMD EPYC, Intel Xeon).", "HSE06 single point, 4 runs (165 atoms): 721 to 975 s each on 16 vCPUs (AMD EPYC, Intel Xeon)."]}